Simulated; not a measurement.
{"formula": "MgZnMnO4", "space_group": "Imma", "property": "lattice thermal conductivity", "of": {"temperature_K": 600}, "method": {"name": "the phonons' Boltzmann equation with three-phonon, four-phonon and isotope scattering but none by spins, and wave-like tunnelling between branches, on forces from r²SCAN+U", "program": "The DFT code, phono3py 4.13 and FourPhonon 1.3, with our own scripts for the force constants", "known_error": "In our test of r²SCAN near 300 K on 44 crystals that are bonded in three dimensions, it lay typically 13% above single crystals' measured values and 50% above polycrystals', and one in ten was off by a factor of 2. None of those was a metal or a magnet, or held hydrogen."}, "notes": ["The crystal is taken as perfectly ordered, and any mixing of its elements on one kind of site, as in a solid solution, would usually lower the conductivity, and greatly if their masses differ widely.", "The conductivity is a mean over directions, for the perfect lattice as it is at 0 K, whether or not that survives to this temperature.", "The force constants were fitted to the forces in 50 randomly displaced supercells, with Born charges found by perturbation theory with PBEsol+U, on the crystal as relaxed in that, with a U of 3.9 eV on Mn.", "The forces are those of the antiferromagnetic state that was calculated, at 0 K. Heat that the spins carry is left out, and so is their scattering of phonons. That scattering would lower the lattice's part, above all where the spins are disordered. In our test at 300 K, MnF₂, MnO and MnTe, and NiO and Fe₂O₃ with a U, came out at 0.7 to 1.4 times their measured conductivities, but Cr₂O₃ at 3.4 times.", "The strongest bonds set the cubic forces' share, which says little of a loosely held atom.", "The carriers' medians are weighted by the heat that each mode carries, and that of the free path needn't be the product of the other two. These medians follow whichever modes still carry the heat, so more scattering can raise them.", "Branches are counted from the lowest at each wavevector.", "The phonons' mesh has 490 wavevectors, and a listed mode's share of the heat is that of all its equivalent wavevectors together. The modes nearest Γ also stand for the longer waves that the mesh misses, so their shares, and those of the lowest frequencies, depend on the mesh.", "Tunnelling between branches is in the conductivity, and is left out of the shares of the heat and of the medians.", "An element's sites are numbered in the order in which the structure lists them.", "The heat capacity and the diffusivity too are the vibrations' alone.", "Wavevectors q are in the reciprocal axes of the conventional cell.", "The remaining notes are on the crystal's structure and ground state.", "In our tests on oxides, the gap in r²SCAN with a U missed measured ones by 0.5 eV on average, and was about as often too wide as too narrow.", "r²SCAN+U can choose the wrong magnetic order, or give one to a crystal that really has none."], "structure": {"cell": {"a": 5.843, "b": 5.84, "c": 8.369}, "sites": [["Mg", "4a", 0, 0, 0], ["Zn", "4e", 0, 0.25, 0.6084], ["Mn", "4c", 0.25, 0.25, 0.25], ["O", "8h", 0, 0.0298, 0.2486], ["O", "8i", 0.2342, 0.25, 0.0254]], "relaxed_in": "r²SCAN+U (U = 1.7 eV on Mn)", "starting_structure": "a guess, made by putting other elements into another crystal's structure, and relaxing or resizing it with learned potentials"}, "values": {"conductivity_W_per_m_K": 8.8, "conductivity_by_axis_W_per_m_K": {"a": 10, "b": 7.7, "c": 8.5}, "isotopically_pure_conductivity_W_per_m_K": 8.9, "conductivity_in_100_nm_grains_W_per_m_K": 6.0, "conductivity_by_axis_within_one_100_nm_grain_W_per_m_K": {"a": 7.0, "b": 5.5, "c": 5.5}, "frequency_below_which_heat_is_carried_in_100_nm_grains_cm-1": {"50%": 102, "90%": 359}, "percent_of_heat_by_the_lowest_three_branches_in_100_nm_grains": 66, "lattice_thermal_diffusivity_mm2_per_s": 2.4, "isochoric_heat_capacity_MJ_per_m3_K": 3.72, "heat_carriers": {"median_free_path_nm": 38, "median_speed_km_per_s": 3.8, "median_lifetime_ps": 8.2, "percent_of_heat_capacity_that_carries_half_the_heat": 0.64}, "frequency_below_which_heat_is_carried_cm-1": {"50%": 81, "90%": 280}, "percent_of_heat_by_frequency_cm-1": {"0 to 50": 22, "50 to 100": 39, "100 to 150": 16, "150 to 200": 3, "200 to 250": 7, "250 to 300": 4, "300 to 350": 2, "350 to 400": 1, "400 to 450": 2, "over 450": 4}, "percent_of_heat_by_branch": {"1": 23, "2": 36, "3": 18, "4": 1, "5": 1, "6": 1, "7 to 42": 20}, "modes_that_carry_the_most_heat": [{"branch": 2, "at": "q = (0, 0, 1/5)", "equivalent_wavevectors": 2, "frequency_cm-1": 37, "speed_km_per_s": 4.6, "lifetime_ps": 76, "percent_of_heat": 4.1}, {"branch": 2, "at": "q = (1/7, 0, 0)", "equivalent_wavevectors": 2, "frequency_cm-1": 38, "speed_km_per_s": 4.6, "lifetime_ps": 62, "percent_of_heat": 3.6}, {"branch": 3, "at": "q = (1/7, 0, 0)", "equivalent_wavevectors": 2, "frequency_cm-1": 66, "speed_km_per_s": 7.8, "lifetime_ps": 19, "percent_of_heat": 3.1}, {"branch": 2, "at": "q = (1/7, 1/7, 1/5)", "equivalent_wavevectors": 8, "frequency_cm-1": 64, "speed_km_per_s": 4.4, "lifetime_ps": 18, "percent_of_heat": 2.8}, {"branch": 2, "at": "q = (0, 1/7, 1/5)", "equivalent_wavevectors": 4, "frequency_cm-1": 45, "speed_km_per_s": 4.0, "lifetime_ps": 32, "percent_of_heat": 2.3}, {"branch": 3, "at": "q = (1/7, 0, 1/5)", "equivalent_wavevectors": 4, "frequency_cm-1": 89, "speed_km_per_s": 7.4, "lifetime_ps": 8.6, "percent_of_heat": 2.1}, {"branch": 2, "at": "q = (1/7, 1/7, 0)", "equivalent_wavevectors": 4, "frequency_cm-1": 52, "speed_km_per_s": 4.3, "lifetime_ps": 24, "percent_of_heat": 2.1}, {"branch": 1, "at": "q = (1/7, 1/7, 0)", "equivalent_wavevectors": 4, "frequency_cm-1": 51, "speed_km_per_s": 4.3, "lifetime_ps": 22, "percent_of_heat": 1.9}], "heat_capacity_weighted_anharmonic_linewidth_percent_of_frequency": 2.1, "cubic_forces_at_classical_thermal_displacements_percent_of_harmonic": 22, "four_phonon_percent_of_heat_carrying_phonons_scattering": 9, "tunnelling_percent_of_conductivity": 7}, "ground_state": {"method": "r²SCAN+U", "program": "dft", "energy_above_hull_meV_per_atom": 0, "magnetic_order": "antiferromagnetic"}, "notes_on_the_results": {"notes": ["The conductivity would be 10% higher without four-phonon scattering, and unchanged in the relaxation-time approximation.", "Our own correction for the longest sound waves, which phono3py's mesh samples poorly, gives 15% of the conductivity.", "The grains' walls are taken to scatter every phonon. The conductivity in grains includes 0.64 W/(m K) of tunnelling, which was calculated again with the walls' scattering added to the modes' widths. The values by axis within one grain include tunnelling.", "Tunnelling isn't calculated again for the mean values without four-phonon scattering and with one isotope of each element, but is held at 0.64 W/(m K).", "By the fitted force constants, the lowest optical mode at Γ is 152 cm⁻¹, moving the atoms mostly along b, with 64% of its kinetic energy on Zn, 20% on O (14% on O2) and 11% on Mg; and the lowest mode of the waves that double the cell, at q = (0, 1/2, 1/2), is 96 cm⁻¹, with 36% of its kinetic energy on Zn, 31% on Mn and 27% on O (14% on O1 and 13% on O2). A mode can be low because its atoms are heavy, so these shares needn't show which atom is held most loosely.", "A separate calculation of its harmonic spectrum, by frozen waves, found no imaginary mode at its own wavevectors."]}, "run_times": {"this_property": ["Drawing of randomly displaced supercells: 3 s on 4 vCPUs (AMD EPYC).", "r²SCAN+U single point, 54 runs (spin-polarised): from 25 s (112 atoms, 4 k-points) to 2.2 min (140 atoms, 12 k-points) on 16 vCPUs (AMD EPYC), summing to 52 min.", "PBEsol+U single point (28 atoms, 36 k-points, spin-polarised): 17 s on 4 vCPUs (AMD EPYC).", "PBEsol+U single point (28 atoms, 150 k-points, spin-polarised): 13 s on 16 vCPUs (AMD EPYC).", "PBEsol+U relaxation (28 atoms, 36 k-points, spin-polarised, 5 steps): 10 s on 16 vCPUs (AMD EPYC).", "PBEsol+U single point with band energies, 4 runs (28 atoms, 150 k-points, spin-polarised): from 13 s (bands at 10 k-points) to 21 s (bands at 74 k-points) on 16 vCPUs (AMD EPYC), summing to 71 s.", "PBEsol+U DFPT permittivity and Born charges with their ground state (28 atoms, 90 k-points, further k-points of its own for the field's response, spin-polarised): 62 s on 16 vCPUs (AMD EPYC).", "phono3py and FourPhonon, phonon Boltzmann transport with three-phonon scattering and randomly sampled four-phonon processes, after a fit of force constants to given forces (14 atoms, 490 three-phonon q-points): 3.1 min on 16 vCPUs (Intel Xeon).", "Together these used 15 vCPU-hours."]}}